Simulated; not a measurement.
{"series": "Ions by the loss of H from AlH(OMe)ₙ, in the gas", "what_changes": "the number of OMe ligands, n", "about": "These values are gathered from the members' own records, and the series may have further members that aren't given here. A pair of members is compared in the methods that have both. The methods disagree on it if two put it in opposite orders, each by more than any stated margin, and it's otherwise too close to tell if one is within that margin. Signs are counted likewise. A percentage is null where the mean size is within the margin. Agreement between methods doesn't show that they're right.", "quantities": [{"quantity": "the threshold at 0 K of dissociative attachment, with the electron on what is lost, in eV", "methods_and_checks": ["A threshold is the least energy that an electron has to bring for the parts at rest, with no barrier or resonance calculated, and a negative one means that the step gives out energy. Single points in PySCF, in a triple-zeta basis with diffuse functions (quadruple zeta for CCSD(T)), on ωB97X-D3(BJ) structures, with a shared spin–orbit shift and, unless the value is vertical, zero-point energy. A member may never have been made. Each ion has the lowest form that any start reached. Other isomers weren't searched for, and may lie lower. Thresholds of attachment aren't checked against measurements."], "members": [{"member": "e⁻ + AlH → Al + H⁻", "ωB97M-V": 2.35, "PBE0-D3(BJ)": 2.3, "r²SCAN-D4": 2.22, "B2GP-PLYP-D3(BJ)": 2.45, "CCSD(T)": 2.34}, {"member": "e⁻ + AlH(OMe) → Al(OMe) + H⁻", "ωB97M-V": 0.52, "PBE0-D3(BJ)": 0.89, "r²SCAN-D4": 0.98, "B2GP-PLYP-D3(BJ)": 0.9, "CCSD(T)": 0.69}, {"member": "e⁻ + AlH(OMe)2 → Al(OMe)2 + H⁻", "ωB97M-V": 2.99, "PBE0-D3(BJ)": 2.87, "r²SCAN-D4": 2.8, "B2GP-PLYP-D3(BJ)": 3.08, "CCSD(T)": 2.96}], "agreement": {"margin": 0.05, "all methods": {"on_each_member's_sign": {"agree": 3, "disagree": 0}, "on_each_pair's_order": {"agree": 3, "disagree": 0}}, "PBE0-D3(BJ) against ωB97M-V": {"on_each_member's_sign": {"agree": 3, "disagree": 0}, "on_each_pair's_order": {"agree": 3, "disagree": 0}, "mean_difference": 0.0667, "mean_absolute_difference_as_percent_of_the_mean_size": 9.2, "mean_absolute_difference_in_changes_between_members_as_percent_of_their_mean_size": 19.8}, "r²SCAN-D4 against ωB97M-V": {"on_each_member's_sign": {"agree": 3, "disagree": 0}, "on_each_pair's_order": {"agree": 3, "disagree": 0}, "mean_difference": 0.0467, "mean_absolute_difference_as_percent_of_the_mean_size": 13.3, "mean_absolute_difference_in_changes_between_members_as_percent_of_their_mean_size": 26.3}, "B2GP-PLYP-D3(BJ) against ωB97M-V": {"on_each_member's_sign": {"agree": 3, "disagree": 0}, "on_each_pair's_order": {"agree": 3, "disagree": 0}, "mean_difference": 0.19, "mean_absolute_difference_as_percent_of_the_mean_size": 9.7, "mean_absolute_difference_in_changes_between_members_as_percent_of_their_mean_size": 11.7}, "CCSD(T) against ωB97M-V": {"on_each_member's_sign": {"agree": 3, "disagree": 0}, "on_each_pair's_order": {"agree": 3, "disagree": 0}, "mean_difference": 0.0433, "mean_absolute_difference_as_percent_of_the_mean_size": 3.6, "mean_absolute_difference_in_changes_between_members_as_percent_of_their_mean_size": 8.1}}}, {"quantity": "the threshold at 0 K of dissociative ionisation, in eV", "methods_and_checks": ["A threshold is the least energy that an electron has to bring for the parts at rest, with no barrier or resonance calculated, and a negative one means that the step gives out energy. Single points in PySCF, in a triple-zeta basis with diffuse functions (quadruple zeta for CCSD(T)), on ωB97X-D3(BJ) structures, with a shared spin–orbit shift and, unless the value is vertical, zero-point energy. A member may never have been made. Each ion has the lowest form that any start reached. Other isomers weren't searched for, and may lie lower. The check that follows covers only the members that are marked as within it. On 16 measured thresholds of dissociative ionisation (of halomethanes, three hydrides and three carbonyls), ωB97M-V is off by a mean of 0.25 eV (2.1%), which passes the limit of 3% that was set beforehand, as do its trends."], "members": [{"member": "e⁻ + AlH → Al⁺ + H + 2 e⁻", "ωB97M-V": 8.77, "PBE0-D3(BJ)": 8.97, "r²SCAN-D4": 9.06, "B2GP-PLYP-D3(BJ)": 8.84, "CCSD(T)": 9.02}, {"member": "e⁻ + AlH(OMe) → Al(OMe)⁺ + H + 2 e⁻", "ωB97M-V": 10.12, "PBE0-D3(BJ)": 10.15, "r²SCAN-D4": 10.16, "B2GP-PLYP-D3(BJ)": 10.03, "CCSD(T)": 10.16}, {"member": "e⁻ + AlH(OMe)2 → Al(OMe)2⁺ + H + 2 e⁻", "ωB97M-V": 10.46, "PBE0-D3(BJ)": 10.41, "r²SCAN-D4": 10.46, "B2GP-PLYP-D3(BJ)": 10.34, "CCSD(T)": 10.48}], "agreement": {"margin": 0.05, "all methods": {"on_each_member's_sign": {"agree": 3, "disagree": 0}, "on_each_pair's_order": {"agree": 3, "disagree": 0}}, "PBE0-D3(BJ) against ωB97M-V": {"on_each_member's_sign": {"agree": 3, "disagree": 0}, "on_each_pair's_order": {"agree": 3, "disagree": 0}, "mean_difference": 0.06, "mean_absolute_difference_as_percent_of_the_mean_size": 1.0, "mean_absolute_difference_in_changes_between_members_as_percent_of_their_mean_size": 14.8}, "r²SCAN-D4 against ωB97M-V": {"on_each_member's_sign": {"agree": 3, "disagree": 0}, "on_each_pair's_order": {"agree": 3, "disagree": 0}, "mean_difference": 0.11, "mean_absolute_difference_as_percent_of_the_mean_size": 1.1, "mean_absolute_difference_in_changes_between_members_as_percent_of_their_mean_size": 17.2}, "B2GP-PLYP-D3(BJ) against ωB97M-V": {"on_each_member's_sign": {"agree": 3, "disagree": 0}, "on_each_pair's_order": {"agree": 3, "disagree": 0}, "mean_difference": -0.0467, "mean_absolute_difference_as_percent_of_the_mean_size": 1.0, "mean_absolute_difference_in_changes_between_members_as_percent_of_their_mean_size": 11.2}, "CCSD(T) against ωB97M-V": {"on_each_member's_sign": {"agree": 3, "disagree": 0}, "on_each_pair's_order": {"agree": 3, "disagree": 0}, "mean_difference": 0.103, "mean_absolute_difference_as_percent_of_the_mean_size": 1.1, "mean_absolute_difference_in_changes_between_members_as_percent_of_their_mean_size": 13.6}}}, {"quantity": "the threshold at 0 K of dissociative attachment, with the electron on what remains, in eV", "methods_and_checks": ["A threshold is the least energy that an electron has to bring for the parts at rest, with no barrier or resonance calculated, and a negative one means that the step gives out energy. Single points in PySCF, in a triple-zeta basis with diffuse functions (quadruple zeta for CCSD(T)), on ωB97X-D3(BJ) structures, with a shared spin–orbit shift and, unless the value is vertical, zero-point energy. A member may never have been made. Each ion has the lowest form that any start reached. Other isomers weren't searched for, and may lie lower. Thresholds of attachment aren't checked against measurements."], "members": [{"member": "e⁻ + AlH → Al⁻ + H", "ωB97M-V": 2.8, "PBE0-D3(BJ)": 2.38, "r²SCAN-D4": 2.32, "B2GP-PLYP-D3(BJ)": 2.66, "CCSD(T)": 2.62}, {"member": "e⁻ + AlH(OMe)2 → Al(OMe)2⁻ + H", "ωB97M-V": 2.16, "PBE0-D3(BJ)": 2.05, "r²SCAN-D4": 2.15, "B2GP-PLYP-D3(BJ)": 2.21, "CCSD(T)": 2.16}], "agreement": {"margin": 0.05, "all methods": {"on_each_member's_sign": {"agree": 2, "disagree": 0}, "on_each_pair's_order": {"agree": 1, "disagree": 0}}, "PBE0-D3(BJ) against ωB97M-V": {"on_each_member's_sign": {"agree": 2, "disagree": 0}, "on_each_pair's_order": {"agree": 1, "disagree": 0}, "mean_difference": -0.265, "mean_absolute_difference_as_percent_of_the_mean_size": 10.7, "mean_absolute_difference_in_changes_between_members_as_percent_of_their_mean_size": 48.4}, "r²SCAN-D4 against ωB97M-V": {"on_each_member's_sign": {"agree": 2, "disagree": 0}, "on_each_pair's_order": {"agree": 1, "disagree": 0}, "mean_difference": -0.245, "mean_absolute_difference_as_percent_of_the_mean_size": 9.9, "mean_absolute_difference_in_changes_between_members_as_percent_of_their_mean_size": 73.4}, "B2GP-PLYP-D3(BJ) against ωB97M-V": {"on_each_member's_sign": {"agree": 2, "disagree": 0}, "on_each_pair's_order": {"agree": 1, "disagree": 0}, "mean_difference": -0.045, "mean_absolute_difference_as_percent_of_the_mean_size": 3.8, "mean_absolute_difference_in_changes_between_members_as_percent_of_their_mean_size": 29.7}, "CCSD(T) against ωB97M-V": {"on_each_member's_sign": {"agree": 2, "disagree": 0}, "on_each_pair's_order": {"agree": 1, "disagree": 0}, "mean_difference": -0.09, "mean_absolute_difference_as_percent_of_the_mean_size": 3.6, "mean_absolute_difference_in_changes_between_members_as_percent_of_their_mean_size": 28.1}}}]}